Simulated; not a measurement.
{"formula": "SrPdSn2", "space_group": "Cmcm", "property": "relaxed structure and formation energy", "method": {"name": "r²SCAN", "program": "dft", "known_error": "On alloys and other crystals with few anions or none in our tests, it missed measured formation enthalpies by 0.05 eV per atom and volumes by 1.5% on average. Its competing phases and elements may have used any of our builds. Put on one zero, their energies agreed within 0.13 meV per atom in nine of ten, but about one magnetic run in fifty ended in another state."}, "notes": ["A learned potential took the relaxation's first steps, and DFT finished it. No distortion of lower symmetry was looked for, except any that an order of spins or orbitals brings, so the crystal may be unstable against one.", "The values with spin–orbit coupling rest on a further run, with no atom moved. All the others leave it out.", "The hull is built from a list of measured and predicted phases of these elements, in the same method. Most of those were relaxed by a learned potential and then loosely by DFT, which in a few left the potential's cell as it was.", "In our tests the cohesive energies of 22 transition metals missed by 0.4 eV per atom on average, and a compound carries its elements' errors in proportion.", "The states at the Fermi level are averaged over about 0.1 eV.", "The formation energy is relative to fcc Sr (ferromagnetic in r²SCAN, unlike the real metal; the moments lower that metal by about 8 meV per Sr atom), fcc Pd (ferromagnetic in r²SCAN, unlike the real metal; the moments lower that metal by about 10 meV per Pd atom) and grey Sn.", "r²SCAN puts grey tin, the reference for Sn, about 0.1 eV per atom too far below white tin, the metal (against the real difference in Mehl et al., arXiv:2010.07168). So a metal's formation energy can be about 0.1 eV too high for each Sn atom, as our fit to measured intermetallics also finds, with a wide scatter. That changes its energy above the hull only where elemental Sn is a competing phase."], "structure": {"cell": {"a": 4.444, "b": 12.043, "c": 7.619}, "sites": [["Sr", "4c", 0, 0.061, 0.25], ["Pd", "4c", 0, 0.79, 0.25], ["Sn", "8f", 0, 0.3454, 0.05]], "relaxed_in": "r²SCAN", "before_relaxation": {"source": "a calculated one from the Alexandria database", "space_group": "Cmcm", "cell": {"a": 4.486, "b": 11.982, "c": 7.68}, "sites": [["Sr", "4c", 0, 0.0625, 0.25], ["Pd", "4c", 0, 0.7899, 0.25], ["Sn", "8f", 0, 0.3491, 0.0497]]}}, "values": {"formation_energy_eV_per_atom": -0.707, "energy_above_hull_meV_per_atom": 9, "cohesive_energy_eV_per_atom": 3.81, "band_gap_eV": 0.0, "states_at_fermi_level_per_eV_per_atom": 0.31, "unenhanced_sommerfeld_coefficient_mJ_per_K2_per_mol_of_atoms": 0.74, "density_g_per_cm3": 7.03, "volume_Å3_per_atom": 25.49, "magnetic_order": "none", "formation_energy_with_spin_orbit_eV_per_atom": -0.705, "band_gap_with_spin_orbit_eV": 0.0, "states_at_fermi_level_with_spin_orbit_per_eV_per_atom": 0.32, "dimensions_of_bonding": 3, "is_polar": false, "nearest_neighbours_Å": {"Pd–Sn": 2.78, "Sr–Pd": 3.26}, "neighbours": {"Sr": "3 Pd (1 at 3.26 and 2 at 3.54 Å), 10 Sn (4 at 3.38, 4 at 3.74 and 2 at 3.75 Å) and 2 Sr at 4.08 Å", "Pd": "6 Sn (4 at 2.78 and 2 at 2.81 Å) and 3 Sr (1 at 3.26 and 2 at 3.54 Å)", "Sn": "3 Pd (2 at 2.78 and 1 at 2.81 Å), 3 Sn (1 at 3.05 and 2 at 3.29 Å) and 5 Sr (2 at 3.38, 2 at 3.74 and 1 at 3.75 Å)"}, "lowest_mixture_of_other_formulas": [{"formula": "Sr2Pd3Sn5", "space_group": "Ibam", "share_of_atoms": 0.833, "formation_energy_eV_per_atom": -0.682, "structure_is_from": "OQMD"}, {"formula": "SrSn", "space_group": "Cmcm", "share_of_atoms": 0.167, "formation_energy_eV_per_atom": -0.795, "structure_is_from": "the Materials Project"}], "energy_above_that_mixture_meV_per_atom": -6}, "notes_on_the_results": {"notes": ["The crystal lies 9 meV per atom above another structure of this formula, one built by analogy with a form of SrNiSn₂, in space group Cmcm too but with its atoms arranged differently. That structure has a formation energy of −0.716 eV per atom and 26.3 Å³ per atom, and is listed with 8 atoms in its primitive cell. On its own mesh of k-points, that structure's gap is zero in r²SCAN.", "The relaxed crystal is itself among the listed phases, one from OQMD.", "No lower state came from starting with parallel or opposed spins."]}, "run_times": {"relaxation_and_ground_state": ["The learned potential PET-MAD, first guess at the structure, which DFT may not use (8 atoms): 10 s on 4 vCPUs (AMD EPYC).", "r²SCAN single point, 7 runs (8 atoms): from 12 s (48 k-points, spin-polarised) to 25 s (162 k-points, spin-polarised, light settings) on 4 vCPUs (AMD EPYC), summing to 2.2 min.", "r²SCAN single point, 4 runs (16 atoms, 96 k-points, spin-polarised, light settings): 10 to 13 s each on 16 vCPUs (AMD EPYC), summing to 48 s.", "r²SCAN relaxation, 2 runs (8 atoms): 11 s (225 k-points, 6 steps) and 11 s (480 k-points, 4 steps) on 16 vCPUs (AMD EPYC).", "r²SCAN single point with band energies (8 atoms, 240 k-points, bands at 208 k-points): 10 s on 16 vCPUs (AMD EPYC).", "r²SCAN single point with density of states (8 atoms, 96 k-points, 768-point k-mesh for the density of states): 23 s on 4 vCPUs (AMD EPYC).", "r²SCAN+SOC single point with density of states (8 atoms, 96 k-points, 768-point k-mesh for the density of states): 28 s on 16 vCPUs (AMD EPYC).", "Together these used 40 vCPU-minutes."]}}